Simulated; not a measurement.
{"film": "amorphous In–Ga–Zn oxide (In:Ga:Zn = 3:2:1)", "defect": "one added Cl", "method": "Plane-wave PAW DFT in our DFT code, at the one k-point (¼, ¼, ¼) and at the film's own fixed lattice. r²SCAN found the structures, with the middle of a smooth cutoff at 330 eV in the searches and then at 540 eV. HSE06, DD-PBE0 and HISS are single points at those structures, at 510 eV. DD-PBE0 has 1/ε∞ = 0.267 of exact exchange, by the film's calculated ε∞, and HISS is a double range-separated hybrid. An even number of electrons was relaxed without spin, and then tested for a lower magnetic state in r²SCAN, but not in the hybrids. \"HSE06, relaxed\" is no single point, but has each structure converged again in HSE06. At each charge DFT relaxed starting structures about the site. Where a first round of those gave a form of the wanted sort, with an even number of electrons, a learned potential proposed more. The lowest form of that sort was taken, which needn't be the lowest in the cell. Where hops were searched, it then settled, step by step, into any lower minimum that it reaches with its charge kept, either over less than 0.2 eV or, if that minimum is no hop away, by a way no higher than its lowest hop. The film wasn't annealed about it. Only the ion Cl⁻ was searched, between the film's atoms or in the place of an O that it pushes out. The first starts lay within about 3.5 Å of the chosen O, and were followed wherever they relaxed to. A formation energy has the Fermi level at the same method's conduction edge, counts Cl from ½Cl₂ at rest, and has Kumagai and Oba's correction for a charge's images. A site that has no such form, as one that traps nothing, has no value. Two sites that lead to one form count once. Each quantity is over the sites that have it in all the methods shown, if there are at least four, and a method that lacks over a fifth of its sites isn't shown. Any groups are by the metals about the defect's anion, or for a level or a filling about the O that was taken out.", "film's_making": "The film is modelled by 8 cubic, periodic and stoichiometric cells of 174 atoms, with no surface and no hydrogen of their own. A learned potential cooled each from a melt, at 10 K/ps from 1,900 to 700 K, at no pressure. r²SCAN relaxed the cells to zero pressure, though a cube keeps a shear stress of about 1 GPa, and aged them: it put a vacancy (neutral, and +2) or a proton at each O, or a hydride beside each metal atom, relaxed, undid that and relaxed again, and kept any form that was over 0.04 eV lower with no O–O or metal–metal bond. A wider search can still find lower ones. A sputtered or ALD film isn't made so, and its structure may differ.", "known_errors": {"levels": "At 30 sites of ten such defects in three compositions, r²SCAN's search was repeated with up to twice the starts and other random shakes. Of their 55 forms, 51 kept their energy within 0.05 eV. The other four differed by 0.3 to 0.5 eV (20 to 35% of r²SCAN's mean gap), two each way, so a search can miss a lower form. In cells four times as large, relaxed again in r²SCAN at the lower cutoff and with no new search, 55 formation energies moved by 0.13 eV, and 39 levels by 0.12 (root mean squares; both about 9% of that gap). Those of charged added O, of two holes and of two trapped electrons moved by up to 0.5. At the same structures, 16 r²SCAN levels differed in VASP by 0.04 eV, and 47 formation energies by 0.08 (root mean squares; 3 and 6% of that gap)."}, "lab_check": {"levels": "No energy or level of this defect in an amorphous film was compared with a measurement, so those and their trends with composition are unchecked. In crystals, the enthalpies of making ZnCl₂, GaCl₃ and InCl₃ from their metals' oxides and Cl₂, with O₂ given off, were compared with measured ones, at 298 K and with r²SCAN's harmonic modes. HSE06's were 0.06 eV off for each Cl (a root mean square; 25% of these small enthalpies), within our bar of 0.2 eV, r²SCAN's 28%, DD-PBE0's 24% and HISS's 9%. HSE06's changes between metals were off by 12% of the measured changes, within our bar of 50%. None has dispersion, which would lower these open crystals, so errors may cancel there. HSE06's gap of amorphous InGaZnO₄ is 21% under measured ones, and DD-PBE0's and HISS's are 8 to 9% over."}, "density_g/cm³": 6.15, "sites": "8 in 8 cells, each an O that was chosen at random, apart from its cell's others", "of_which_had_their_hops_searched,_and_so_could_settle_lower": 8, "mean_gap_eV": {"r²SCAN": 1.33, "HSE06": 2.41, "DD-PBE0": 3.27, "HISS": 3.34, "HSE06, relaxed": 2.49}, "the formation energy at charge −1, in eV": {"sites": 8, "mean": {"r²SCAN": -0.67, "HSE06": -0.54, "DD-PBE0": -0.95, "HISS": -1.12, "HSE06, relaxed": -0.58}, "standard_deviation": {"r²SCAN": 0.39, "HSE06": 0.42, "DD-PBE0": 0.42, "HISS": 0.45, "HSE06, relaxed": 0.42}, "least": {"r²SCAN": -1.13, "HSE06": -1.08, "DD-PBE0": -1.5, "HISS": -1.76, "HSE06, relaxed": -1.14}, "most": {"r²SCAN": 0.06, "HSE06": 0.22, "DD-PBE0": -0.18, "HISS": -0.32, "HSE06, relaxed": 0.18}}}